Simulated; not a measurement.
{"formula": "Na3Sb3O6(AsO4)2", "space_group": "P2_1/c", "property": "Mössbauer parameters", "of": {"nucleus": "121Sb"}, "method": {"name": "r²SCAN", "program": "dft", "known_error": "In our tests its isomer shifts missed 16 measured ones by 0.5 mm/s on average, and its quadrupole couplings missed 83 measured ones of various elements, three of them Sb's, by 10% in the median."}, "notes": ["The parameters are for atoms at rest. Velocities are for the γ ray of 37.13 keV. The coupling is eQVzz, for the ground level's tabulated quadrupole moment Q of −543 mb (Stone, IAEA, INDC(NDS)-0833, 2021). A site's number counts its element's sites in the structure's order.", "The isomer shift is against InSb, from the density at the nucleus by a straight line that is fitted to the measured shifts of 16 sites. In our tests that line put InSb itself at +0.47 mm/s, and not at zero. How well it ranks similar crystals hasn't been tested.", "Spin–orbit coupling is left out, which can move the gradients at and beside Sb. In our tests it moved some heavy elements' by next to nothing, and Bi's in Bi₂Se₃ by over half.", "The remaining notes are on the crystal's structure and ground state.", "The gap in r²SCAN is typically 20 to 30% too narrow, by our tests."], "values": {"sites": {"Sb1": {"isomer_shift_mm_per_s": 8.43, "quadrupole_coupling_mm_per_s": -6.45, "Vzz_1e21_V_per_m2": 14.7, "asymmetry": 0.21, "Vzz_axis": "towards a neighbouring O"}, "Sb2": {"isomer_shift_mm_per_s": 8.78, "quadrupole_coupling_mm_per_s": -5.33, "Vzz_1e21_V_per_m2": 12.2, "asymmetry": 0.44, "Vzz_axis": "towards a neighbouring O"}}, "mean_isomer_shift_mm_per_s": 8.67}, "structure": {"cell": {"a": 6.469, "b": 7.284, "c": 12.533, "beta": 107.37}, "sites": [["Na", "2a", 0, 0, 0], ["Na", "4e", 0.4613, 0.2117, 0.0671], ["Sb", "2c", 0, 0, 0.5], ["Sb", "4e", 0.0232, 0.2408, 0.253], ["As", "4e", 0.416, 0.7348, 0.161], ["O", "4e", 0.0335, 0.7028, 0.9053], ["O", "4e", 0.0661, 0.006, 0.8022], ["O", "4e", 0.1016, 0.1884, 0.4155], ["O", "4e", 0.2945, 0.7259, 0.762], ["O", "4e", 0.3171, 0.5322, 0.0938], ["O", "4e", 0.3301, 0.1893, 0.2557], ["O", "4e", 0.3895, 0.5968, 0.571]], "relaxed_in": "r²SCAN", "starting_structure": "a calculated one from the Materials Project"}, "ground_state": {"method": "r²SCAN", "program": "dft", "energy_above_hull_meV_per_atom": 0, "magnetic_order": "none"}, "notes_on_the_results": {"notes": ["By Löwdin's projections, Sb1's valence shell holds 0.97 s and 1.75 p electrons, of which the p orbital along the axis of Vzz holds 0.58 electrons, and the two across it 0.59 each on average; Sb2's valence shell holds 0.95 s and 1.73 p electrons, of which the p orbital along the axis of Vzz holds 0.57 electrons, and the two across it 0.58 each on average. These counts move charge from anions to cations, so they compare only between sites with like neighbours, and to about 0.03 electron. In our tests an imbalance of under 0.2 electron followed the gradient poorly. In a few test crystals an s electron was worth about −19 mm/s of shift, and a p electron +1."]}, "run_times": {"this_property": ["r²SCAN single point with electric field gradients (44 atoms, 72 k-points): 21 s on 16 vCPUs (AMD EPYC).", "r²SCAN single point (44 atoms, 72 k-points): 34 s on 16 vCPUs (AMD EPYC).", "Together these used 15 vCPU-minutes."]}}